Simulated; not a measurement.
{"formula": "AuGe12Si16P3", "space_group": "P1", "property": "band gap", "method": {"name": "HSE06, without phonons or spin–orbit coupling, but for the values that name the coupling", "program": "dft", "known_error": "In our tests on 27 semiconductors to which it gave under 1 eV, HSE06 missed the measured gap by 0.2 eV on average."}, "notes": ["The change that spin–orbit coupling makes to the gap is from HSE06 made self-consistent with it.", "Coordinates of k are in the reciprocal axes of the conventional cell."], "caution": "The crystal's structure or ground state is in some doubt; see the notes after the results.", "values": {"band_gap_eV": 0.47, "gap_type": "indirect", "valence_top_at": "Γ", "conduction_bottom_at": "zone-boundary point k = (0.5, 0, 0)", "least_direct_gap_eV": 0.64, "least_direct_gap_at": "Γ", "band_gap_with_spin_orbit_eV": 0.43, "least_direct_gap_with_spin_orbit_eV": 0.6}, "structure": {"cell": {"a": 6.746, "b": 10.312, "c": 10.318, "alpha": 81.79, "beta": 83.81, "gamma": 71.05}, "sites": [["Au", "1a", 0.0025, 0.0001, -0.0016], ["Ge", "1a", 0.3565, 0.8027, 0.343], ["Ge", "1a", 0.359, 0.6727, 0.7195], ["Ge", "1a", 0.3691, 0.29, 0.8486], ["Ge", "1a", 0.4895, 0.1846, 0.4176], ["Ge", "1a", 0.4971, 0.5624, 0.2954], ["Ge", "1a", 0.5029, 0.0498, 0.7939], ["Ge", "1a", 0.8637, 0.3545, 0.6553], ["Ge", "1a", 0.8649, 0.6155, 0.9112], ["Ge", "1a", 0.8811, 0.9842, 0.7858], ["Ge", "1a", 0.9808, 0.3756, 0.8658], ["Ge", "1a", 0.9876, 0.1196, 0.5964], ["Ge", "1a", 0.9906, 0.5025, 0.4829], ["Si", "1a", 0.361, 0.5525, 0.0918], ["Si", "1a", 0.3615, 0.0432, 0.5917], ["Si", "1a", 0.365, 0.1708, 0.2078], ["Si", "1a", 0.3664, 0.4212, 0.468], ["Si", "1a", 0.4885, 0.4334, 0.6723], ["Si", "1a", 0.4943, 0.8134, 0.5468], ["Si", "1a", 0.5002, 0.3178, 0.0473], ["Si", "1a", 0.5056, 0.9322, 0.1678], ["Si", "1a", 0.8647, 0.7353, 0.5346], ["Si", "1a", 0.8667, 0.1077, 0.3917], ["Si", "1a", 0.8702, 0.8585, 0.1607], ["Si", "1a", 0.8753, 0.479, 0.2786], ["Si", "1a", 0.9797, 0.8725, 0.3621], ["Si", "1a", 0.9799, 0.7556, 0.7336], ["Si", "1a", 0.9869, 0.6295, 0.1172], ["Si", "1a", 0.9895, 0.2511, 0.2258], ["P", "1a", 0.374, 0.9175, 0.9732], ["P", "1a", 0.4883, 0.6941, 0.9272], ["P", "1a", 0.8609, 0.2372, 0.0348]], "relaxed_in": "r²SCAN", "starting_structure": "a calculated one from the Open Quantum Materials Database"}, "ground_state": {"method": "r²SCAN", "program": "dft", "energy_above_hull_meV_per_atom": 72, "band_gap_eV": 0.13, "band_gap_with_spin_orbit_eV": 0.11, "magnetic_order": "none"}, "notes_on_the_results": {"notes": ["The coupling changes the ground state's gap by at most a third, and on average narrows its direct gaps by under a third of the least one, so the bands are taken not to be inverted by it.", "The remaining notes are on the crystal's structure and ground state.", "The ground state's band edges weren't searched for again with spin–orbit coupling, so its gap with that may be too wide."]}, "run_times": {"this_property": ["HSE06 single point with band energies, 6 runs (32 atoms): from 42 s (8 k-points, bands at 7 k-points) to 85 s (18 k-points, bands at 9 k-points) on 32 vCPUs (AMD EPYC), summing to 6.2 min.", "HSE06+SOC single point with band energies, 2 runs (32 atoms, 18 k-points): 4.4 min (bands at 1 k-point) and 14 min (bands at 7 k-points) on 32 vCPUs (AMD EPYC).", "Together these used 13 vCPU-hours."]}}